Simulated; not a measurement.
{"formula": "HoFe2Ge2", "space_group": "I4/mmm", "property": "magnetic ordering temperature, exchange couplings and magnons", "method": {"name": "r²SCAN linear response, with a classical Monte Carlo", "program": "Our DFT code and UppASD 6.0.2"}, "notes": ["The spins are turned slightly, with all the electrons free to relax, and the energy is mapped on E = −Σ J e·e over pairs of unit vectors, so a positive J favours parallel spins.", "The Curie–Weiss temperature is much rougher than an ordering temperature, and can have the wrong sign where couplings compete.", "A coupling's neighbours are the number of such pairs that an atom of its first site has, on average.", "The remaining notes are on the crystal's structure and ground state.", "Ho is calculated as trivalent, with its 4f electrons held in the core, so their moment and levels are left out. Its PAW file is pslibrary's, regenerated with an added f projector that was set by agreement with VASP.", "r²SCAN can give a metal moments that are too large, or that the real one lacks, and can choose the wrong order."], "structure": {"cell": {"a": 3.899, "c": 10.855}, "sites": [["Ho", "2a", 0, 0, 0], ["Fe", "4d", 0, 0.5, 0.25], ["Ge", "4e", 0, 0, 0.3864]], "relaxed_in": "r²SCAN", "starting_structure": "a calculated one from the Materials Project"}, "values": {"curie_temperature_without_4f_moments_K": 1060, "mean_field_temperature_without_4f_moments_K": 1690, "curie_weiss_temperature_without_4f_moments_K": 1690, "model_keeps_the_order": true, "magnon_bandwidth_meV": 680, "spin_wave_stiffness_meV_Å2": 484, "exchange_stiffness_pJ_per_m": 12, "mean_spins_with_what_they_induce_μB": {"Fe": 2.64}, "chief_couplings": [{"pair": "Fe–Fe", "distance_Å": 2.76, "neighbours": 4, "J_meV": 100.9}, {"pair": "Fe–Fe", "distance_Å": 3.9, "neighbours": 4, "J_meV": -0.28}, {"pair": "Fe–Fe", "distance_Å": 5.43, "neighbours": 2, "J_meV": -4.3}, {"pair": "Fe–Fe", "distance_Å": 5.51, "neighbours": 4, "J_meV": 4.4}, {"pair": "Fe–Fe", "distance_Å": 6.09, "neighbours": 8, "J_meV": -1.7}, {"pair": "Fe–Fe", "distance_Å": 6.68, "neighbours": 4, "J_meV": 9.6}, {"pair": "Fe–Fe", "distance_Å": 6.68, "neighbours": 4, "J_meV": 5.9}]}, "measured": ["The measured magnetic order of its Ho atoms is antiferromagnetic, from the heat capacity, on a single crystal, at low temperature (Avila et al., arXiv:cond-mat/0305173, 2003). The calculation holds the 4f electrons of Ho in the core, and so leaves out their moments.", "The measured Néel temperature of its Ho atoms is 1.1 K, from the heat capacity, on a single crystal (Avila et al., arXiv:cond-mat/0305173, 2003). The calculation holds the 4f electrons of Ho in the core, and so leaves out their moments.", "A real order can be non-collinear, or repeat over a longer distance than any of the few arrangements that are calculated."], "ground_state": {"method": "r²SCAN", "program": "our DFT code", "energy_above_hull_meV_per_atom": 0, "magnetic_order_without_4f_moments": "ferromagnetic"}, "notes_on_the_results": {"notes": ["In this calculation it is a metal. The 4f spins of Ho are left out, since those electrons are held in the core. So these results are for the other spins alone. In the real crystal the 4f spins couple to those, which can change the order, its temperature and its magnons, most where the other spins' own couplings are weak.", "All of one atom's couplings add up to: Fe +438 meV. The model fades them out between 12 and 24 Å, and each sum is of the faded ones, though the chief couplings are given whole.", "In the model this order is stable against every small turn, so no spiral, canting or other order lies lower.", "The magnons are from linear spin-wave theory without anisotropy. Their stiffness is the geometric mean of three principal values that run from 320 to 600 meV Å². The higher magnons would be broadened by the electrons' spin flips.", "The response is on a k-mesh of 1,125 points, with a smearing of 0.1 eV.", "A metal's distant couplings converge slowly. In our test on 142 metals of up to 16 atoms, by the force theorem, a k-mesh 1.5 times as fine, with the couplings faded out by 36 Å, changed the mean-field temperature by a median 1%. It changed those stiffnesses and magnon speeds that we would give as values by a median 3%, and one in ten by over 14%, and it reversed the order's stability against small turns in 9 of the metals."]}, "run_times": {"this_property": ["Our DFT code, r²SCAN single point (5 atoms, 200 k-points, spin-polarised, light settings): 7 s on 4 vCPUs (AMD EPYC).", "Our DFT code, r²SCAN single point with exchange couplings (5 atoms, 1,125 k-points, spin-polarised): 5.9 min on 4 vCPUs (Intel Xeon).", "UppASD, classical Heisenberg Monte Carlo temperature scan with the model's ground state and spin waves (2 spins and 1,400 couplings per cell, supercells of some thousands of spins): 4.7 min on 4 vCPUs (AMD EPYC).", "Together these used 43 vCPU-minutes."]}}